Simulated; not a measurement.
{"material": "amorphous Y₀.₇La₀.₃O₁.₅ on 4H-SiC", "family": "amorphous insulators on GaN and silicon carbide", "design": {"channel": "4H-SiC", "host": "Y", "guest": "La", "share": 0.3, "nitrogen": 0}, "what": "one periodic stack of amorphous Y₀.₇La₀.₃O₁.₅ and 4H-SiC(0001), with two interfaces", "formula": "La11Y25C120H24O66Si120", "method": "Quenched from the melt with the learned potential PET-MAD, and partly relaxed in r²SCAN with the channel's inner planes held. The barriers use this stack's line-up, HSE06 edges for the channel, and dielectric-dependent PBE0 edges for the vibrating glass. The channel is two mirrored halves, whose backs are capped with hydrogen and face each other across a gap.", "check_against_measurements": {"summary": "Barriers for holes were compared with 18 photoemission values from three groups, mostly of simple oxides on GaN. A change of insulator within one group's values was 0.63 eV off, against 1.03 eV for predicting no change, but among the metal oxides alone it was hardly better than predicting no change. Barriers for electrons failed the same check (1.6 eV off, no better than no change), and oxynitrides, the interface's own dipole and the other properties are unchecked.", "properties": {"barrier for holes": {"bar": "missed, with an error in a change of 0.63 eV, where 0.5 was allowed and predicting no change gives 1.03", "least_change_taken_as_resolved": "0.65 eV"}}, "failed": {"barrier for electrons": "an error in a change of 1.63 eV, against a bar of 0.50 and 1.60 for predicting no change"}}, "known_limit": "Against 12 measured cases on GaN and SiC, ten of this method's conduction edges were within about 0.8 eV, as often high as low. MgO's was about 3 eV too low, and that of an oxide of Al and Ti 1.5 eV too high. So a change in the barrier for electrons between insulators was no better than predicting none.", "caveats": ["By our own rule, a cell is partly crystallised if its cations' strongest Bragg peak is over half a perfect crystal's. Glassy ones have 0.15 to 0.4 of it, and some lie between.", "The hybrid's gaps of these glasses can miss those of real films by about 2 eV either way. Silica's is 9.9 eV against a measured 8.9 (Afanas'ev and Stesmans, 2000), and MgO's barriers on GaN are 2.3 eV for holes and 0.1 for electrons, against a measured 1.2 and 2.8 (Supardan and colleagues, 2019)."], "caution": "Some of these results are doubtful; see the notes after them.", "quench_ps": 13.8, "partly_crystallised": false, "strongest_bragg_peak_of_the_cations": 0.442, "barriers_ev": {"electrons": 0.586, "holes": 1.707}, "r2scan_gap_at_one_k_point_ev": 1.339, "largest_force_left_ev_angstrom": 0.048, "structure_from_learned_potential": {"lattice_angstrom": [[9.228, 5.328, 0.0], [-9.228, 5.328, 0.0], [0.0, 0.0, 45.655]], "sites_fractional": [["Si", 0.9939, 0.499, 0.6019], ["Si", 0.1715, 0.836, 0.6013], ["Si", 0.9983, 0.9967, 0.6005], ["Si", 0.1603, 0.3322, 0.6017], ["Si", 0.3305, 0.6654, 0.5988], ["Si", 0.3304, 0.1747, 0.5989], ["Si", 0.5026, 0.505, 0.6], ["Si", 0.6626, 0.8333, 0.6012], ["Si", 0.4992, 0.0006, 0.6008], ["Si", 0.6596, 0.3291, 0.6007], ["Si", 0.8299, 0.6656, 0.6012], ["Si", 0.8339, 0.1645, 0.6013], ["C", 0.1627, 0.6654, 0.5869], ["C", 0.3339, 0.0048, 0.5869], ["C", 0.1612, 0.1673, 0.586], ["C", 0.3309, 0.4976, 0.5869], ["C", 0.4976, 0.8341, 0.5862], ["C", 0.4996, 0.3373, 0.5856], ["C", 0.6669, 0.6698, 0.5862], ["C", 0.8311, 0.9976, 0.5868], ["C", 0.6663, 0.1652, 0.5868], ["C", 0.8283, 0.4981, 0.5871], ["C", 0.0008, 0.8305, 0.5871], ["C", 0.9975, 0.3347, 0.587], ["Si", 0.1658, 0.6661, 0.5454], ["Si", 0.3333, 0.0008, 0.5454], ["Si", 0.1653, 0.1669, 0.5451], ["Si", 0.3326, 0.4994, 0.5454], ["Si", 0.4996, 0.8334, 0.5451], ["Si", 0.5004, 0.3343, 0.5449], ["Si", 0.6671, 0.6674, 0.5452], ["Si", 0.8327, 0.9995, 0.5456], ["Si", 0.6668, 0.1663, 0.5456], ["Si", 0.8324, 0.4996, 0.5457], ["Si", 0.0002, 0.8326, 0.5457], ["Si", 0.9995, 0.3336, 0.5457], ["C", 0.1667, 0.5, 0.5314], ["C", 0.3333, 0.8333, 0.5314], ["C", 0.1667, 1.0, 0.5314], ["C", 0.3333, 0.3333, 0.5314], ["C", 0.5, 0.6667, 0.5314], ["C", 0.5, 0.1667, 0.5314], ["C", 0.6667, 0.5, 0.5314], ["C", 0.8333, 0.8333, 0.5314], ["C", 0.6667, 1.0, 0.5314], ["C", 0.8333, 0.3333, 0.5314], ["C", 0.0, 0.6667, 0.5314], ["C", 0.0, 0.1667, 0.5314], ["Si", 0.1667, 0.5, 0.4899], ["Si", 0.3333, 0.8333, 0.4899], ["Si", 0.1667, 1.0, 0.4899], ["Si", 0.3333, 0.3333, 0.4899], ["Si", 0.5, 0.6667, 0.4899], ["Si", 0.5, 0.1667, 0.4899], ["Si", 0.6667, 0.5, 0.4899], ["Si", 0.8333, 0.8333, 0.4899], ["Si", 0.6667, 1.0, 0.4899], ["Si", 0.8333, 0.3333, 0.4899], ["Si", 0.0, 0.6667, 0.4899], ["Si", 0.0, 0.1667, 0.4899], ["C", 0.1667, 0.6667, 0.4761], ["C", 0.3333, 0.0, 0.4761], ["C", 0.1667, 0.1667, 0.4761], ["C", 0.3333, 0.5, 0.4761], ["C", 0.5, 0.8333, 0.4761], ["C", 0.5, 0.3333, 0.4761], ["C", 0.6667, 0.6667, 0.4761], ["C", 0.8333, 0.0, 0.4761], ["C", 0.6667, 0.1667, 0.4761], ["C", 0.8333, 0.5, 0.4761], ["C", 0.0, 0.8333, 0.4761], ["C", 0.0, 0.3333, 0.4761], ["Si", 0.1667, 0.6667, 0.4348], ["Si", 0.3333, 0.0, 0.4348], ["Si", 0.1667, 0.1667, 0.4348], ["Si", 0.3333, 0.5, 0.4348], ["Si", 0.5, 0.8333, 0.4348], ["Si", 0.5, 0.3333, 0.4348], ["Si", 0.6667, 0.6667, 0.4348], ["Si", 0.8333, 0.0, 0.4348], ["Si", 0.6667, 0.1667, 0.4348], ["Si", 0.8333, 0.5, 0.4348], ["Si", 0.0, 0.8333, 0.4348], ["Si", 0.0, 0.3333, 0.4348], ["C", 1.0, 0.5, 0.4211], ["C", 0.1667, 0.8333, 0.4211], ["C", 0.0, 0.0, 0.4211], ["C", 0.1667, 0.3333, 0.4211], ["C", 0.3333, 0.6667, 0.4211], ["C", 0.3333, 0.1667, 0.4211], ["C", 0.5, 0.5, 0.4211], ["C", 0.6667, 0.8333, 0.4211], ["C", 0.5, 1.0, 0.4211], ["C", 0.6667, 0.3333, 0.4211], ["C", 0.8333, 0.6667, 0.4211], ["C", 0.8333, 0.1667, 0.4211], ["Si", 1.0, 0.5, 0.3796], ["Si", 0.1667, 0.8333, 0.3796], ["Si", 0.0, 0.0, 0.3796], ["Si", 0.1667, 0.3333, 0.3796], ["Si", 0.3333, 0.6667, 0.3796], ["Si", 0.3333, 0.1667, 0.3796], ["Si", 0.5, 0.5, 0.3796], ["Si", 0.6667, 0.8333, 0.3796], ["Si", 0.5, 1.0, 0.3796], ["Si", 0.6667, 0.3333, 0.3796], ["Si", 0.8333, 0.6667, 0.3796], ["Si", 0.8333, 0.1667, 0.3796], ["C", 0.1667, 0.6667, 0.3658], ["C", 0.3333, 0.0, 0.3658], ["C", 0.1667, 0.1667, 0.3658], ["C", 0.3333, 0.5, 0.3658], ["C", 0.5, 0.8333, 0.3658], ["C", 0.5, 0.3333, 0.3658], ["C", 0.6667, 0.6667, 0.3658], ["C", 0.8333, 0.0, 0.3658], ["C", 0.6667, 0.1667, 0.3658], ["C", 0.8333, 0.5, 0.3658], ["C", 0.0, 0.8333, 0.3658], ["C", 0.0, 0.3333, 0.3658], ["H", 0.1667, 0.6667, 0.3424], ["H", 0.3333, 0.0, 0.3424], ["H", 0.1667, 0.1667, 0.3424], ["H", 0.3333, 0.5, 0.3424], ["H", 0.5, 0.8333, 0.3424], ["H", 0.5, 0.3333, 0.3424], ["H", 0.6667, 0.6667, 0.3424], ["H", 0.8333, 0.0, 0.3424], ["H", 0.6667, 0.1667, 0.3424], ["H", 0.8333, 0.5, 0.3424], ["H", 0.0, 0.8333, 0.3424], ["H", 0.0, 0.3333, 0.3424], ["Si", 0.9997, 0.5013, 0.9989], ["Si", 0.1664, 0.8315, 0.9987], ["Si", 0.0, 0.0014, 0.9989], ["Si", 0.1649, 0.3307, 0.9995], ["Si", 0.3311, 0.6617, 0.999], ["Si", 0.3377, 0.1698, 1.0], ["Si", 0.5006, 0.4993, 0.9992], ["Si", 0.6647, 0.8369, 0.9987], ["Si", 0.4995, 0.9999, 0.9976], ["Si", 0.6705, 0.3348, 0.9977], ["Si", 0.8351, 0.6682, 1.0], ["Si", 0.8325, 0.1661, 0.0041], ["C", 0.1664, 0.666, 0.0132], ["C", 0.3335, 0.9996, 0.0128], ["C", 0.1676, 0.1666, 0.0135], ["C", 0.3326, 0.4969, 0.0134], ["C", 0.4973, 0.833, 0.0129], ["C", 0.5044, 0.3353, 0.0133], ["C", 0.6666, 0.6688, 0.0129], ["C", 0.8335, 0.9994, 0.014], ["C", 0.6646, 0.1662, 0.0133], ["C", 0.8337, 0.5003, 0.0134], ["C", 0.0016, 0.8349, 0.0133], ["C", 0.0007, 0.335, 0.0138], ["Si", 0.1666, 0.6668, 0.0547], ["Si", 0.3332, 0.9995, 0.0545], ["Si", 0.1671, 0.1666, 0.0548], ["Si", 0.3334, 0.4994, 0.0548], ["Si", 0.4992, 0.8332, 0.0544], ["Si", 0.5012, 0.334, 0.0547], ["Si", 0.6663, 0.6669, 0.0546], ["Si", 0.8332, 0.9995, 0.0554], ["Si", 0.6658, 0.1664, 0.0551], ["Si", 0.8332, 0.5, 0.0547], ["Si", 0.0007, 0.8338, 0.0547], ["Si", 0.0002, 0.3339, 0.0554], ["C", 0.1667, 0.5, 0.0688], ["C", 0.3333, 0.8333, 0.0688], ["C", 0.1667, 1.0, 0.0688], ["C", 0.3333, 0.3333, 0.0688], ["C", 0.5, 0.6667, 0.0688], ["C", 0.5, 0.1667, 0.0688], ["C", 0.6667, 0.5, 0.0688], ["C", 0.8333, 0.8333, 0.0688], ["C", 0.6667, 1.0, 0.0688], ["C", 0.8333, 0.3333, 0.0688], ["C", 0.0, 0.6667, 0.0688], ["C", 0.0, 0.1667, 0.0688], ["Si", 0.1667, 0.5, 0.1103], ["Si", 0.3333, 0.8333, 0.1103], ["Si", 0.1667, 1.0, 0.1103], ["Si", 0.3333, 0.3333, 0.1103], ["Si", 0.5, 0.6667, 0.1103], ["Si", 0.5, 0.1667, 0.1103], ["Si", 0.6667, 0.5, 0.1103], ["Si", 0.8333, 0.8333, 0.1103], ["Si", 0.6667, 1.0, 0.1103], ["Si", 0.8333, 0.3333, 0.1103], ["Si", 0.0, 0.6667, 0.1103], ["Si", 0.0, 0.1667, 0.1103], ["C", 0.1667, 0.6667, 0.1241], ["C", 0.3333, 0.0, 0.1241], ["C", 0.1667, 0.1667, 0.1241], ["C", 0.3333, 0.5, 0.1241], ["C", 0.5, 0.8333, 0.1241], ["C", 0.5, 0.3333, 0.1241], ["C", 0.6667, 0.6667, 0.1241], ["C", 0.8333, 0.0, 0.1241], ["C", 0.6667, 0.1667, 0.1241], ["C", 0.8333, 0.5, 0.1241], ["C", 0.0, 0.8333, 0.1241], ["C", 0.0, 0.3333, 0.1241], ["Si", 0.1667, 0.6667, 0.1655], ["Si", 0.3333, 0.0, 0.1655], ["Si", 0.1667, 0.1667, 0.1655], ["Si", 0.3333, 0.5, 0.1655], ["Si", 0.5, 0.8333, 0.1655], ["Si", 0.5, 0.3333, 0.1655], ["Si", 0.6667, 0.6667, 0.1655], ["Si", 0.8333, 0.0, 0.1655], ["Si", 0.6667, 0.1667, 0.1655], ["Si", 0.8333, 0.5, 0.1655], ["Si", 0.0, 0.8333, 0.1655], ["Si", 0.0, 0.3333, 0.1655], ["C", 1.0, 0.5, 0.1791], ["C", 0.1667, 0.8333, 0.1791], ["C", 0.0, 0.0, 0.1791], ["C", 0.1667, 0.3333, 0.1791], ["C", 0.3333, 0.6667, 0.1791], ["C", 0.3333, 0.1667, 0.1791], ["C", 0.5, 0.5, 0.1791], ["C", 0.6667, 0.8333, 0.1791], ["C", 0.5, 1.0, 0.1791], ["C", 0.6667, 0.3333, 0.1791], ["C", 0.8333, 0.6667, 0.1791], ["C", 0.8333, 0.1667, 0.1791], ["Si", 1.0, 0.5, 0.2206], ["Si", 0.1667, 0.8333, 0.2206], ["Si", 0.0, 0.0, 0.2206], ["Si", 0.1667, 0.3333, 0.2206], ["Si", 0.3333, 0.6667, 0.2206], ["Si", 0.3333, 0.1667, 0.2206], ["Si", 0.5, 0.5, 0.2206], ["Si", 0.6667, 0.8333, 0.2206], ["Si", 0.5, 1.0, 0.2206], ["Si", 0.6667, 0.3333, 0.2206], ["Si", 0.8333, 0.6667, 0.2206], ["Si", 0.8333, 0.1667, 0.2206], ["C", 0.1667, 0.6667, 0.2344], ["C", 0.3333, 0.0, 0.2344], ["C", 0.1667, 0.1667, 0.2344], ["C", 0.3333, 0.5, 0.2344], ["C", 0.5, 0.8333, 0.2344], ["C", 0.5, 0.3333, 0.2344], ["C", 0.6667, 0.6667, 0.2344], ["C", 0.8333, 0.0, 0.2344], ["C", 0.6667, 0.1667, 0.2344], ["C", 0.8333, 0.5, 0.2344], ["C", 0.0, 0.8333, 0.2344], ["C", 0.0, 0.3333, 0.2344], ["H", 0.1667, 0.6667, 0.2578], ["H", 0.3333, 0.0, 0.2578], ["H", 0.1667, 0.1667, 0.2578], ["H", 0.3333, 0.5, 0.2578], ["H", 0.5, 0.8333, 0.2578], ["H", 0.5, 0.3333, 0.2578], ["H", 0.6667, 0.6667, 0.2578], ["H", 0.8333, 0.0, 0.2578], ["H", 0.6667, 0.1667, 0.2578], ["H", 0.8333, 0.5, 0.2578], ["H", 0.0, 0.8333, 0.2578], ["H", 0.0, 0.3333, 0.2578], ["O", 0.1506, 0.0309, 0.7475], ["O", 0.7747, 0.8963, 0.8508], ["O", 0.6451, 0.8257, 0.6366], ["Y", 0.3929, 0.2529, 0.8583], ["Y", 0.5133, 0.2103, 0.9281], ["O", 0.0338, 0.8804, 0.9024], ["O", 0.3899, 0.9476, 0.6946], ["O", 0.3625, 0.2768, 0.907], ["O", 0.1567, 0.0641, 0.8537], ["O", 0.2622, 0.5693, 0.8356], ["O", 0.3485, 0.9919, 0.9121], ["O", 0.9, 0.4365, 0.9046], ["O", 0.8208, 0.0953, 0.8973], ["La", 0.2187, 0.8695, 0.8697], ["O", 0.5696, 0.719, 0.8019], ["O", 0.1501, 0.3244, 0.9639], ["O", 0.5026, 0.4927, 0.7014], ["O", 0.8817, 0.826, 0.6935], ["Y", 0.0595, 0.4993, 0.7242], ["Y", 0.6694, 0.4095, 0.728], ["O", 0.0192, 0.6892, 0.7415], ["Y", 0.8033, 0.3088, 0.6654], ["Y", 0.3924, 0.7884, 0.665], ["O", 0.8452, 0.1653, 0.6366], ["O", 0.1209, 0.3516, 0.9018], ["Y", 0.3839, 0.8117, 0.931], ["O", 0.667, 0.8488, 0.9635], ["O", 0.9796, 0.5009, 0.6375], ["Y", 0.1896, 0.4038, 0.8013], ["Y", 0.7866, 0.9229, 0.8032], ["Y", 0.6694, 0.6811, 0.9379], ["La", 0.2507, 0.8747, 0.739], ["La", 0.925, 0.2726, 0.9351], ["La", 0.0099, 0.7059, 0.6705], ["O", 0.6661, 0.0499, 0.8083], ["O", 0.8768, 0.4834, 0.6986], ["O", 0.9322, 0.8329, 0.7925], ["O", 0.4726, 0.8832, 0.8591], ["O", 0.3239, 0.3089, 0.8128], ["O", 0.3546, 0.4786, 0.7634], ["O", 0.2148, 0.8393, 0.7907], ["Y", 0.2894, 0.2682, 0.7359], ["O", 0.838, 0.6696, 0.9643], ["O", 0.5008, 0.0054, 0.9618], ["Y", 0.9011, 0.8253, 0.7437], ["O", 0.4928, 0.993, 0.6365], ["O", 0.5867, 0.2385, 0.8789], ["O", 0.7676, 0.6187, 0.9039], ["Y", 0.6693, 0.6926, 0.6693], ["O", 0.1915, 0.8357, 0.6369], ["La", 0.4213, 0.8426, 0.8078], ["Y", 0.5176, 0.6724, 0.7402], ["O", 0.5095, 0.5179, 0.6359], ["O", 0.4737, 0.658, 0.9109], ["O", 0.4901, 0.2878, 0.7599], ["Y", 0.0754, 0.4839, 0.8711], ["O", 0.3472, 0.1777, 0.9644], ["Y", 0.692, 0.1114, 0.8612], ["O", 0.1585, 0.334, 0.6375], ["O", 0.6389, 0.3074, 0.636], ["O", 0.7252, 0.4545, 0.8053], ["Y", 0.9575, 0.0097, 0.8789], ["O", 0.0436, 0.4476, 0.7721], ["O", 0.6764, 0.326, 0.9623], ["O", 0.1025, 0.3029, 0.7227], ["O", 0.8321, 0.1606, 0.6972], ["O", 0.0157, 0.1616, 0.794], ["O", 0.6054, 0.2358, 0.6953], ["Y", 0.1721, 0.0113, 0.9377], ["O", 0.1631, 0.8266, 0.9623], ["O", 0.2692, 0.1816, 0.6909], ["O", 0.3249, 0.6478, 0.9636], ["La", 0.5258, 0.6895, 0.8612], ["O", 0.7388, 0.2493, 0.7518], ["Y", 0.4282, 0.1237, 0.6656], ["La", 0.9837, 0.0934, 0.676], ["O", 0.4436, 0.8368, 0.7535], ["O", 0.9953, 0.4963, 0.9634], ["La", 0.7663, 0.4842, 0.8644], ["Y", 0.6214, 0.226, 0.7943], ["Y", 0.5403, 0.4922, 0.7966], ["O", 0.3324, 0.2018, 0.6338], ["O", 0.0221, 0.6544, 0.8477], ["La", 0.1784, 0.0499, 0.8018], ["O", 0.0002, 0.9899, 0.6355], ["O", 0.7855, 0.9546, 0.7508], ["O", 0.5009, 0.4989, 0.9632], ["O", 0.4227, 0.1042, 0.8219], ["La", 0.9798, 0.623, 0.797], ["Y", 0.9219, 0.199, 0.7554], ["Y", 0.3395, 0.3734, 0.6649], ["O", 0.8699, 0.3272, 0.8458], ["La", 0.617, 0.0299, 0.7201], ["O", 0.2008, 0.6568, 0.6936], ["Y", 0.9693, 0.6368, 0.9294], ["Y", 0.3136, 0.4319, 0.9298], ["O", 0.5477, 0.4873, 0.8479], ["O", 0.8218, 0.6644, 0.637], ["O", 0.5509, 0.7844, 0.6955], ["O", 0.9999, 0.0073, 0.9635], ["O", 0.183, 0.6882, 0.9027], ["O", 0.6897, 0.6178, 0.7502]]}, "structure_after_r2scan": {"lattice_angstrom": [[9.228, 5.328, 0.0], [-9.228, 5.328, 0.0], [0.0, 0.0, 45.655]], "sites_fractional": [["Si", 0.9951, 0.4981, 0.6016], ["Si", 0.1741, 0.8375, 0.6011], ["Si", 0.9993, 0.9956, 0.6006], ["Si", 0.1602, 0.3303, 0.602], ["Si", 0.3311, 0.6648, 0.5916], ["Si", 0.332, 0.1746, 0.5995], ["Si", 0.5053, 0.5052, 0.6003], ["Si", 0.6631, 0.8318, 0.6019], ["Si", 0.5002, 0.0036, 0.6007], ["Si", 0.6629, 0.33, 0.6009], ["Si", 0.8318, 0.6657, 0.6014], ["Si", 0.8348, 0.1635, 0.6016], ["C", 0.164, 0.6652, 0.5866], ["C", 0.3351, 0.0057, 0.5869], ["C", 0.1626, 0.1669, 0.5865], ["C", 0.332, 0.4972, 0.5872], ["C", 0.4983, 0.8344, 0.5866], ["C", 0.5012, 0.3374, 0.5861], ["C", 0.6682, 0.6699, 0.5866], ["C", 0.8311, 0.9963, 0.5873], ["C", 0.6679, 0.1655, 0.5869], ["C", 0.8303, 0.4987, 0.5872], ["C", 0.0023, 0.8303, 0.5873], ["C", 0.9986, 0.334, 0.5872], ["Si", 0.1649, 0.666, 0.5444], ["Si", 0.3335, 0.0018, 0.5455], ["Si", 0.1651, 0.1664, 0.5454], ["Si", 0.3327, 0.4983, 0.5445], ["Si", 0.5007, 0.8344, 0.5444], ["Si", 0.5011, 0.3344, 0.5452], ["Si", 0.6679, 0.6675, 0.5454], ["Si", 0.8329, 0.9989, 0.5458], ["Si", 0.6671, 0.1668, 0.5456], ["Si", 0.8322, 0.4992, 0.5458], ["Si", 0.0005, 0.8328, 0.5458], ["Si", 0.9991, 0.3328, 0.5458], ["C", 0.1667, 0.5, 0.5314], ["C", 0.3333, 0.8333, 0.5314], ["C", 0.1667, 1.0, 0.5314], ["C", 0.3333, 0.3333, 0.5314], ["C", 0.5, 0.6667, 0.5314], ["C", 0.5, 0.1667, 0.5314], ["C", 0.6667, 0.5, 0.5314], ["C", 0.8333, 0.8333, 0.5314], ["C", 0.6667, 1.0, 0.5314], ["C", 0.8333, 0.3333, 0.5314], ["C", 0.0, 0.6667, 0.5314], ["C", 0.0, 0.1667, 0.5314], ["Si", 0.1667, 0.5, 0.4899], ["Si", 0.3333, 0.8333, 0.4899], ["Si", 0.1667, 1.0, 0.4899], ["Si", 0.3333, 0.3333, 0.4899], ["Si", 0.5, 0.6667, 0.4899], ["Si", 0.5, 0.1667, 0.4899], ["Si", 0.6667, 0.5, 0.4899], ["Si", 0.8333, 0.8333, 0.4899], ["Si", 0.6667, 1.0, 0.4899], ["Si", 0.8333, 0.3333, 0.4899], ["Si", 0.0, 0.6667, 0.4899], ["Si", 0.0, 0.1667, 0.4899], ["C", 0.1667, 0.6667, 0.4761], ["C", 0.3333, 0.0, 0.4761], ["C", 0.1667, 0.1667, 0.4761], ["C", 0.3333, 0.5, 0.4761], ["C", 0.5, 0.8333, 0.4761], ["C", 0.5, 0.3333, 0.4761], ["C", 0.6667, 0.6667, 0.4761], ["C", 0.8333, 0.0, 0.4761], ["C", 0.6667, 0.1667, 0.4761], ["C", 0.8333, 0.5, 0.4761], ["C", 0.0, 0.8333, 0.4761], ["C", 0.0, 0.3333, 0.4761], ["Si", 0.1667, 0.6667, 0.4348], ["Si", 0.3333, 0.0, 0.4348], ["Si", 0.1667, 0.1667, 0.4348], ["Si", 0.3333, 0.5, 0.4348], ["Si", 0.5, 0.8333, 0.4348], ["Si", 0.5, 0.3333, 0.4348], ["Si", 0.6667, 0.6667, 0.4348], ["Si", 0.8333, 0.0, 0.4348], ["Si", 0.6667, 0.1667, 0.4348], ["Si", 0.8333, 0.5, 0.4348], ["Si", 0.0, 0.8333, 0.4348], ["Si", 0.0, 0.3333, 0.4348], ["C", 1.0, 0.5, 0.4211], ["C", 0.1667, 0.8333, 0.4211], ["C", 0.0, 0.0, 0.4211], ["C", 0.1667, 0.3333, 0.4211], ["C", 0.3333, 0.6667, 0.4211], ["C", 0.3333, 0.1667, 0.4211], ["C", 0.5, 0.5, 0.4211], ["C", 0.6667, 0.8333, 0.4211], ["C", 0.5, 1.0, 0.4211], ["C", 0.6667, 0.3333, 0.4211], ["C", 0.8333, 0.6667, 0.4211], ["C", 0.8333, 0.1667, 0.4211], ["Si", 1.0, 0.5, 0.3796], ["Si", 0.1667, 0.8333, 0.3796], ["Si", 0.0, 0.0, 0.3796], ["Si", 0.1667, 0.3333, 0.3796], ["Si", 0.3333, 0.6667, 0.3796], ["Si", 0.3333, 0.1667, 0.3796], ["Si", 0.5, 0.5, 0.3796], ["Si", 0.6667, 0.8333, 0.3796], ["Si", 0.5, 1.0, 0.3796], ["Si", 0.6667, 0.3333, 0.3796], ["Si", 0.8333, 0.6667, 0.3796], ["Si", 0.8333, 0.1667, 0.3796], ["C", 0.1667, 0.6667, 0.3658], ["C", 0.3333, 0.0, 0.3658], ["C", 0.1667, 0.1667, 0.3658], ["C", 0.3333, 0.5, 0.3658], ["C", 0.5, 0.8333, 0.3658], ["C", 0.5, 0.3333, 0.3658], ["C", 0.6667, 0.6667, 0.3658], ["C", 0.8333, 0.0, 0.3658], ["C", 0.6667, 0.1667, 0.3658], ["C", 0.8333, 0.5, 0.3658], ["C", 0.0, 0.8333, 0.3658], ["C", 0.0, 0.3333, 0.3658], ["H", 0.1667, 0.6667, 0.3424], ["H", 0.3333, 0.0, 0.3424], ["H", 0.1667, 0.1667, 0.3424], ["H", 0.3333, 0.5, 0.3424], ["H", 0.5, 0.8333, 0.3424], ["H", 0.5, 0.3333, 0.3424], ["H", 0.6667, 0.6667, 0.3424], ["H", 0.8333, 0.0, 0.3424], ["H", 0.6667, 0.1667, 0.3424], ["H", 0.8333, 0.5, 0.3424], ["H", 0.0, 0.8333, 0.3424], ["H", 0.0, 0.3333, 0.3424], ["Si", 0.9996, 0.5015, 0.9998], ["Si", 0.1657, 0.8304, 0.9994], ["Si", 0.0015, 0.0013, 0.9994], ["Si", 0.1676, 0.3308, 0.9993], ["Si", 0.3318, 0.6625, 0.9988], ["Si", 0.3387, 0.1703, 0.9998], ["Si", 0.5019, 0.5, 0.999], ["Si", 0.6637, 0.8342, 0.9989], ["Si", 0.4987, 0.9974, 0.9978], ["Si", 0.6714, 0.3352, 0.9981], ["Si", 0.8354, 0.6679, 0.0003], ["Si", 0.8318, 0.1646, 0.009], ["C", 0.1671, 0.6654, 0.0135], ["C", 0.3338, 0.9996, 0.0127], ["C", 0.1688, 0.1669, 0.0136], ["C", 0.3335, 0.4976, 0.0132], ["C", 0.4978, 0.8322, 0.013], ["C", 0.5049, 0.3353, 0.0132], ["C", 0.6672, 0.6682, 0.0131], ["C", 0.8331, 0.9982, 0.014], ["C", 0.6647, 0.1653, 0.0134], ["C", 0.8338, 0.5, 0.0138], ["C", 0.0014, 0.8346, 0.0137], ["C", 0.0006, 0.3332, 0.0136], ["Si", 0.1667, 0.6671, 0.0547], ["Si", 0.3329, 0.9992, 0.0543], ["Si", 0.1678, 0.1667, 0.0548], ["Si", 0.3339, 0.4994, 0.0545], ["Si", 0.4987, 0.8325, 0.0544], ["Si", 0.5013, 0.3343, 0.0545], ["Si", 0.666, 0.6665, 0.0545], ["Si", 0.8331, 0.9986, 0.0559], ["Si", 0.665, 0.1662, 0.0556], ["Si", 0.833, 0.5003, 0.0548], ["Si", 0.0009, 0.8337, 0.0548], ["Si", 0.0009, 0.3341, 0.0559], ["C", 0.1667, 0.5, 0.0688], ["C", 0.3333, 0.8333, 0.0688], ["C", 0.1667, 1.0, 0.0688], ["C", 0.3333, 0.3333, 0.0688], ["C", 0.5, 0.6667, 0.0688], ["C", 0.5, 0.1667, 0.0688], ["C", 0.6667, 0.5, 0.0688], ["C", 0.8333, 0.8333, 0.0688], ["C", 0.6667, 1.0, 0.0688], ["C", 0.8333, 0.3333, 0.0688], ["C", 0.0, 0.6667, 0.0688], ["C", 0.0, 0.1667, 0.0688], ["Si", 0.1667, 0.5, 0.1103], ["Si", 0.3333, 0.8333, 0.1103], ["Si", 0.1667, 1.0, 0.1103], ["Si", 0.3333, 0.3333, 0.1103], ["Si", 0.5, 0.6667, 0.1103], ["Si", 0.5, 0.1667, 0.1103], ["Si", 0.6667, 0.5, 0.1103], ["Si", 0.8333, 0.8333, 0.1103], ["Si", 0.6667, 1.0, 0.1103], ["Si", 0.8333, 0.3333, 0.1103], ["Si", 0.0, 0.6667, 0.1103], ["Si", 0.0, 0.1667, 0.1103], ["C", 0.1667, 0.6667, 0.1241], ["C", 0.3333, 0.0, 0.1241], ["C", 0.1667, 0.1667, 0.1241], ["C", 0.3333, 0.5, 0.1241], ["C", 0.5, 0.8333, 0.1241], ["C", 0.5, 0.3333, 0.1241], ["C", 0.6667, 0.6667, 0.1241], ["C", 0.8333, 0.0, 0.1241], ["C", 0.6667, 0.1667, 0.1241], ["C", 0.8333, 0.5, 0.1241], ["C", 0.0, 0.8333, 0.1241], ["C", 0.0, 0.3333, 0.1241], ["Si", 0.1667, 0.6667, 0.1655], ["Si", 0.3333, 0.0, 0.1655], ["Si", 0.1667, 0.1667, 0.1655], ["Si", 0.3333, 0.5, 0.1655], ["Si", 0.5, 0.8333, 0.1655], ["Si", 0.5, 0.3333, 0.1655], ["Si", 0.6667, 0.6667, 0.1655], ["Si", 0.8333, 0.0, 0.1655], ["Si", 0.6667, 0.1667, 0.1655], ["Si", 0.8333, 0.5, 0.1655], ["Si", 0.0, 0.8333, 0.1655], ["Si", 0.0, 0.3333, 0.1655], ["C", 1.0, 0.5, 0.1791], ["C", 0.1667, 0.8333, 0.1791], ["C", 0.0, 0.0, 0.1791], ["C", 0.1667, 0.3333, 0.1791], ["C", 0.3333, 0.6667, 0.1791], ["C", 0.3333, 0.1667, 0.1791], ["C", 0.5, 0.5, 0.1791], ["C", 0.6667, 0.8333, 0.1791], ["C", 0.5, 1.0, 0.1791], ["C", 0.6667, 0.3333, 0.1791], ["C", 0.8333, 0.6667, 0.1791], ["C", 0.8333, 0.1667, 0.1791], ["Si", 1.0, 0.5, 0.2206], ["Si", 0.1667, 0.8333, 0.2206], ["Si", 0.0, 0.0, 0.2206], ["Si", 0.1667, 0.3333, 0.2206], ["Si", 0.3333, 0.6667, 0.2206], ["Si", 0.3333, 0.1667, 0.2206], ["Si", 0.5, 0.5, 0.2206], ["Si", 0.6667, 0.8333, 0.2206], ["Si", 0.5, 1.0, 0.2206], ["Si", 0.6667, 0.3333, 0.2206], ["Si", 0.8333, 0.6667, 0.2206], ["Si", 0.8333, 0.1667, 0.2206], ["C", 0.1667, 0.6667, 0.2344], ["C", 0.3333, 0.0, 0.2344], ["C", 0.1667, 0.1667, 0.2344], ["C", 0.3333, 0.5, 0.2344], ["C", 0.5, 0.8333, 0.2344], ["C", 0.5, 0.3333, 0.2344], ["C", 0.6667, 0.6667, 0.2344], ["C", 0.8333, 0.0, 0.2344], ["C", 0.6667, 0.1667, 0.2344], ["C", 0.8333, 0.5, 0.2344], ["C", 0.0, 0.8333, 0.2344], ["C", 0.0, 0.3333, 0.2344], ["H", 0.1667, 0.6667, 0.2578], ["H", 0.3333, 0.0, 0.2578], ["H", 0.1667, 0.1667, 0.2578], ["H", 0.3333, 0.5, 0.2578], ["H", 0.5, 0.8333, 0.2578], ["H", 0.5, 0.3333, 0.2578], ["H", 0.6667, 0.6667, 0.2578], ["H", 0.8333, 0.0, 0.2578], ["H", 0.6667, 0.1667, 0.2578], ["H", 0.8333, 0.5, 0.2578], ["H", 0.0, 0.8333, 0.2578], ["H", 0.0, 0.3333, 0.2578], ["O", 0.1697, 0.0468, 0.7476], ["O", 0.8007, 0.938, 0.8515], ["O", 0.6338, 0.8195, 0.6373], ["Y", 0.414, 0.2653, 0.8573], ["Y", 0.5191, 0.2137, 0.9277], ["O", 0.0426, 0.908, 0.901], ["O", 0.4168, 0.9625, 0.695], ["O", 0.3874, 0.2964, 0.906], ["O", 0.1803, 0.0844, 0.8532], ["O", 0.2847, 0.5698, 0.8378], ["O", 0.3501, 0.9947, 0.913], ["O", 0.9173, 0.4383, 0.9055], ["O", 0.8147, 0.0941, 0.901], ["La", 0.2156, 0.8759, 0.8711], ["O", 0.5925, 0.7379, 0.8003], ["O", 0.1544, 0.3263, 0.9637], ["O", 0.5334, 0.4813, 0.6985], ["O", 0.8938, 0.8345, 0.6936], ["Y", 0.0777, 0.5134, 0.7235], ["Y", 0.6875, 0.4288, 0.7259], ["O", 0.0363, 0.7021, 0.7412], ["Y", 0.823, 0.3183, 0.6651], ["Y", 0.4126, 0.8029, 0.6668], ["O", 0.847, 0.1637, 0.637], ["O", 0.1183, 0.3224, 0.9], ["Y", 0.3961, 0.8152, 0.9301], ["O", 0.668, 0.8448, 0.9637], ["O", 0.9906, 0.5064, 0.6372], ["Y", 0.2154, 0.4197, 0.8007], ["Y", 0.8101, 0.9459, 0.804], ["Y", 0.6788, 0.6836, 0.9369], ["La", 0.2687, 0.8896, 0.7384], ["La", 0.9281, 0.2714, 0.9353], ["La", 0.019, 0.7142, 0.6699], ["O", 0.6821, 0.0628, 0.8097], ["O", 0.8951, 0.4967, 0.698], ["O", 0.9487, 0.8462, 0.7929], ["O", 0.4833, 0.889, 0.8611], ["O", 0.3487, 0.3225, 0.8114], ["O", 0.3845, 0.4989, 0.7635], ["O", 0.2283, 0.8505, 0.7909], ["Y", 0.3182, 0.2849, 0.7358], ["O", 0.8394, 0.6685, 0.9648], ["O", 0.5027, 0.0034, 0.9622], ["Y", 0.9195, 0.8379, 0.7441], ["O", 0.497, 0.9966, 0.6364], ["O", 0.5994, 0.2429, 0.8791], ["O", 0.7853, 0.6178, 0.9051], ["Y", 0.6762, 0.6935, 0.6704], ["O", 0.1997, 0.8314, 0.6363], ["La", 0.4384, 0.8684, 0.8096], ["Y", 0.548, 0.7103, 0.7466], ["O", 0.5078, 0.5213, 0.636], ["O", 0.4803, 0.6569, 0.9102], ["O", 0.5177, 0.3034, 0.7594], ["Y", 0.0928, 0.4873, 0.8713], ["O", 0.348, 0.18, 0.964], ["Y", 0.7042, 0.1115, 0.8619], ["O", 0.1643, 0.3351, 0.6379], ["O", 0.6502, 0.3123, 0.6365], ["O", 0.7477, 0.4629, 0.8061], ["Y", 0.9897, 0.0601, 0.8796], ["O", 0.0718, 0.466, 0.7713], ["O", 0.6792, 0.3233, 0.9628], ["O", 0.14, 0.3279, 0.7216], ["O", 0.867, 0.1826, 0.6986], ["O", 0.0398, 0.1797, 0.7932], ["O", 0.631, 0.2445, 0.6956], ["Y", 0.1712, 0.007, 0.9391], ["O", 0.1591, 0.8235, 0.9631], ["O", 0.2867, 0.1841, 0.6916], ["O", 0.3279, 0.6531, 0.9633], ["La", 0.5416, 0.6995, 0.8608], ["O", 0.7683, 0.2608, 0.7522], ["Y", 0.4513, 0.1395, 0.6659], ["La", 0.0017, 0.0975, 0.6759], ["O", 0.4686, 0.8699, 0.7555], ["O", 0.9951, 0.4925, 0.9645], ["La", 0.7833, 0.4863, 0.8648], ["Y", 0.645, 0.2386, 0.793], ["Y", 0.5661, 0.5056, 0.7961], ["O", 0.337, 0.2009, 0.6346], ["O", 0.037, 0.6544, 0.8478], ["La", 0.1972, 0.0628, 0.8016], ["O", 0.0017, 0.9851, 0.6358], ["O", 0.802, 0.9662, 0.7512], ["O", 0.5053, 0.503, 0.9629], ["O", 0.4428, 0.1131, 0.8209], ["La", 0.9977, 0.6351, 0.7962], ["Y", 0.953, 0.2158, 0.7535], ["Y", 0.3463, 0.3741, 0.6656], ["O", 0.8917, 0.3284, 0.8483], ["La", 0.644, 0.0493, 0.7207], ["O", 0.2172, 0.6759, 0.6937], ["Y", 0.9766, 0.6326, 0.9311], ["Y", 0.3206, 0.4314, 0.9295], ["O", 0.571, 0.5024, 0.8471], ["O", 0.8242, 0.6649, 0.6373], ["O", 0.5613, 0.7845, 0.6981], ["O", 0.9994, 0.0073, 0.9642], ["O", 0.1895, 0.6908, 0.9038], ["O", 0.7097, 0.6322, 0.7507]]}, "definitions": "The barrier for holes is the channel's valence edge less the insulator's, and that for electrons is the insulator's conduction edge less the channel's. By our own rule, the glass's valence edge passes over one filled level for every 20 anions, which in oxides usually puts it 0.2 to 0.7 eV under the highest, and with nitrogen can put it further. Its conduction edge passes over up to as many empty levels that are spread over fewer than ten atoms.", "notes_on_the_results": {"caveats": ["Half or more of this design's stacks partly crystallised, so its mean barriers aren't those of a wholly amorphous insulator."]}, "run_times": ["r²SCAN and HSE06 on the channel's crystal (8 atoms): 8 s on 16 vCPUs (Intel Xeon).", "melt, quench and vibrations of the glass with PET-MAD, 6 runs (100 atoms): 832 to 2,597 s each on 4 vCPUs (AMD EPYC, Intel Xeon).", "r²SCAN relaxation of the glass in the DFT code, 6 runs (100 atoms): 227 to 1,230 s each on 16 vCPUs (AMD EPYC, Intel Xeon).", "levels of the glass in the DFT code, once with HSE06 and twice with dielectric-dependent PBE0, 6 runs (100 atoms): 257 to 432 s each on 16 vCPUs (AMD EPYC, Intel Xeon).", "melt and quench of the insulator on the channel with PET-MAD, 10 runs (270 atoms): 1,008 to 3,319 s each on 16 vCPUs (AMD EPYC).", "r²SCAN relaxation of the stack in the DFT code, 10 runs (366 atoms): 170 to 353 s each on 16 vCPUs (AMD EPYC, Intel Xeon)."]}